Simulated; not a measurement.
{"formula": "Hf2TaInC2", "space_group": "P6_3/mmc", "property": "plasma frequency and Fermi velocity", "method": {"name": "r²SCAN", "program": "The DFT code and BoltzTraP2 26.3.1", "known_error": "In our tests on 28 metals, its plasma frequencies missed the measured ones by 13% in the median and were mostly too high, most of all in the magnets Fe and FeSn, at 1.7 and 2.6 times the measured."}, "notes": ["BoltzTraP2 interpolated the bands from 10830 irreducible k-points. The sums over the Fermi surface are at 300 K, without spin–orbit coupling. The plasma frequency is Drude's, unscreened. All electrons are taken to have one mean free path λ, which isn't calculated. Correlations that make electrons heavier are left out."], "structure": {"cell": {"a": 3.277, "c": 19.679}, "sites": [["Hf", "4f", "1/3", "2/3", 0.1239], ["Ta", "2a", 0, 0, 0], ["In", "2b", 0, 0, 0.25], ["C", "4f", "1/3", "2/3", 0.5652]], "relaxed_in": "r²SCAN", "starting_structure": "a calculated one, made by putting other elements into a structure from the Materials Project or the Crystallography Open Database and relaxing it with the learned potential PET-OMat"}, "values": {"plasma_frequency_eV": 3.71, "rms_fermi_velocity_1e5_m_per_s": 5.94, "resistivity_times_mean_free_path_1e-16_ohm_m2": 22.1, "lowest_plasma_frequency_eV": 2.9, "highest_plasma_frequency_eV": 4.06, "resistivity_times_mean_free_path_along_best_axis_1e-16_ohm_m2": 18.6, "resistivity_times_mean_free_path_along_worst_axis_1e-16_ohm_m2": 35.4}, "ground_state": {"method": "r²SCAN", "program": "dft", "energy_above_hull_meV_per_atom": 3, "magnetic_order": "none"}, "notes_on_the_results": {"notes": ["The plasma frequency is 4.06 eV in the ab plane and 2.90 along c, with a root mean square of 3.71. On their own k-mesh, these sums have 0.23 states per eV and atom at the Fermi level.", "The resistivity times λ is 18.6 × 10⁻¹⁶ Ω m² in the ab plane and 35.4 along c, with a harmonic mean of 22.1."]}, "run_times": {"this_property": ["r²SCAN single point with band energies (12 atoms, 288 k-points, bands at 48 k-points): 22 s on 4 vCPUs (AMD EPYC).", "r²SCAN single point with band energies, 19 runs (12 atoms, 288 k-points): from 13 s (bands at 132 k-points) to 68 s (bands at 1,805 k-points) on 16 vCPUs (AMD EPYC), summing to 12 min.", "BoltzTraP2, band interpolation and Boltzmann transport, 5 runs (12 atoms, 6 bands): from 5 s (132 irreducible k-points) to 27 s (1,680 irreducible k-points) on 4 vCPUs (AMD EPYC), summing to 52 s.", "BoltzTraP2, band interpolation and Boltzmann transport, 2 runs (12 atoms, 6 bands): 97 s (3,829 irreducible k-points) and 14 min (10,830 irreducible k-points) on 32 vCPUs (AMD EPYC).", "Together these used 12 vCPU-hours."]}}